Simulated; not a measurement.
{"formula": "Li2In2SiSe6", "space_group": "Cc", "property": "point defect", "of": {"defect": "Mg on Li's site", "site": ["Li", "4a", 0.2102, 0.3007, 0.6654]}, "method": {"name": "HSE06 supercell at one k-point, with the atoms held where r²SCAN+rVV10 left them after a search in PBEsol, and corrected for its size", "program": "VASP 6.6.1, with our DFT code for the band gap and the permittivities, and pydefect 0.10.1 for the correction"}, "notes": ["Charges from +1 to −1 were calculated, in a supercell of 66 atoms whose images lie 12.6 Å apart. There, at one mean-value k-point, away from Γ, VASP relaxed 13 defect structures with PBEsol, and then, with r²SCAN+rVV10, the best at each charge that the defect held. A relaxation stops, often at its first step in the second functional, once it is predicted to gain under 4 meV more in the first or 8 meV in the second, and that gain is counted. One that runs out of steps may have up to 50 meV left. The size correction (after Kumagai and Oba) uses a static permittivity of 8.8 to 10.7 by axis. Of two sites it is on the one that is lowest at a charge of +1, by 0.01 eV in PBEsol. Its other charges were started only there, and on another site its levels may differ.", "Only the nearest neighbours are listed, so longer bonds may be left out.", "The remaining notes are on the crystal's structure and ground state.", "The gap in r²SCAN+rVV10 is typically 20 to 30% too narrow, by our tests."], "caution": "Some of these results are doubtful; see the notes after them.", "structure": {"cell": {"a": 12.67, "b": 7.368, "c": 12.614, "beta": 109.92}, "sites": [["Li", "4a", 0, 0.1016, 0], ["Li", "4a", 0.2102, 0.3007, 0.6654], ["In", "4a", 0.0222, 0.4035, 0.3127], ["In", "4a", 0.3441, 0.0674, 0.0095], ["Si", "4a", 0.2749, 0.2328, 0.2516], ["Se", "4a", 0.0178, 0.2544, 0.4978], ["Se", "4a", 0.1979, 0.2638, 0.0627], ["Se", "4a", 0.2044, 0.0191, 0.8029], ["Se", "4a", 0.2305, 0.4795, 0.335], ["Se", "4a", 0.3959, 0.2364, 0.6222], ["Se", "4a", 0.4635, 0.2485, 0.3021]], "relaxed_in": "r²SCAN+rVV10", "starting_structure": "a measured one from the Crystallography Open Database"}, "values": {"host_band_gap_eV": 2.46, "stable_charges": [1, 0], "further_charges_may_be_stable": true, "transition_levels": [{"charges": "+1/0", "above_valence_band_eV": 2.41, "below_conduction_band_eV": 0.05, "kind": "shallow donor"}]}, "ground_state": {"method": "r²SCAN+rVV10", "program": "our DFT code", "energy_above_hull_meV_per_atom": 0, "magnetic_order": "none"}, "notes_on_the_results": {"notes": ["VASP then ran HSE06 on four of the defect's structures and on the perfect cell, with the atoms held. Those are the states that were stable in r²SCAN or might become so, and the hybrid hasn't tested any other charge. The valence-band top is the perfect cell's highest level, moved by r²SCAN's step from its k-point to the true top, and the gap of 2.5 eV is HSE06's by our DFT code.", "As the Fermi level rises through the gap, the defect's charge goes from +1 to 0. (+1/0) is shallow: no deeper state of its electron was found, and a hydrogen-like model with a calculated band mass of 0.34 free-electron masses binds it by roughly 0.049 eV. No negative state was found to be stable in the gap (but no starting structure put a second electron into the first one's distortion).", "Counting from the valence-band top, the study from r²SCAN+rVV10's energies, in the same gap, has (+1/0) at 2.24 eV. That study's energy at a charge of 0 isn't plain r²SCAN's, whose self-interaction tends to spread a carrier. The trapped electron's energy is taken from its orbital, as calculated in the same structure without that carrier. Not all of that study's levels are settled.", "At a charge of +1, it has 5 Se at 2.63 to 3.02 Å, where Li had 4 Se at 2.62 to 2.72 Å, and lies 0.3 Å off the site.", "At a charge of −1 the extra electrons spread widely from each of the search's usual starting structures that settled in PBEsol, whose conduction band lies too low. So four distorted starting structures were relaxed again at a k-point where that band lies 0.25 eV higher. The lowest structure that kept those electrons localised was relaxed in r²SCAN+rVV10 at the usual k-point, and kept them there too.", "A shallow level's depth isn't the hybrid's own, since the model takes its mass and permittivity from the study in r²SCAN. HSE06 often makes so wide a gap too narrow, by a few tenths of an eV or, in the widest, by over 2 eV, so levels may lie further from one edge or both than is given, and one just inside the true gap may be missed."], "on_the_method": {"known_error": "Twenty donors' levels were 0.13 eV from measured ones on average, but the eight deeper than 0.1 eV were 0.3 off and the worst 1.2."}}, "run_times": {"this_property": ["Our DFT code, r²SCAN single point (22 atoms, 24 k-points): 23 s on 4 vCPUs (AMD EPYC).", "Our DFT code, r²SCAN single point (22 atoms, 75 k-points): 15 s on 16 vCPUs (AMD EPYC).", "Our DFT code, r²SCAN single point with band energies (22 atoms, 24 k-points, bands at 54 k-points): 36 s on 16 vCPUs (Intel Xeon).", "Our DFT code, r²SCAN single point with band energies (22 atoms, 24 k-points, bands at 5 k-points): 22 s on 4 vCPUs (AMD EPYC).", "Our DFT code, HSE06 single point (22 atoms, 24 k-points): 2.8 min on 32 vCPUs (Intel Xeon).", "Our DFT code, r²SCAN single point with band energies (22 atoms, 32 k-points, bands at 4 k-points): 57 s on 4 vCPUs (Intel Xeon).", "Our DFT code, r²SCAN DFPT Γ-point phonons, permittivity and Born charges with their ground state (22 atoms, 30 k-points, further k-points of its own for the field's response): 7.0 min on 16 vCPUs (Intel Xeon).", "pydefect, finite-size charge corrections, 24 runs: 2 to 3 s each on 4 vCPUs (Intel Xeon), summing to 52 s.", "Its runs, timed or not, include those on the perfect crystal, and the semilocal search for the defect's structures."]}}